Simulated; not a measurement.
{"formula": "CdSiAs2", "space_group": "I-42d", "property": "elastic stiffness", "method": {"name": "r²SCAN, from the stresses under strains of about 1% with the atoms relaxed, at 0 K", "program": "dft", "known_error": "In our tests of r²SCAN on semiconductors and insulators without moments, the bulk modulus was typically 6% from the measured one (167 crystals), and the shear modulus 4%, mostly too high (57)."}, "notes": ["The constants are the independent ones, in Voigt's notation, with x along a and y in the plane of a and b.", "The first three moduli are a polycrystal's, as Hill's means of Reuss's and Voigt's bounds, and they give the sound speeds and the Debye temperature. The hydrostatic bulk modulus is a single crystal's, in the limit of zero pressure. The minimum conductivity is Cahill's estimate of what vibrations alone would carry in the same solid fully disordered, at high temperature, and isn't the crystal's.", "An elastically stable crystal can still have unstable vibrations."], "structure": {"cell": {"a": 5.918, "c": 10.934}, "sites": [["Cd", "4a", 0, 0, 0], ["Si", "4b", 0, 0, 0.5], ["As", "8d", 0.2905, 0.25, 0.125]], "relaxed_in": "r²SCAN", "starting_structure": "a calculated one from the Materials Project"}, "values": {"bulk_modulus_GPa": 68.4, "shear_modulus_GPa": 34.7, "young_modulus_GPa": 89.1, "poisson_ratio": 0.28, "elastically_stable": true, "elastic_constants_GPa": {"C11": 105, "C12": 49.5, "C13": 54.9, "C33": 88.6, "C44": 47.6, "C66": 43.5}, "density_g_per_cm3": 5.04, "hydrostatic_bulk_modulus_GPa": 68.3, "bulk_modulus_bounds_GPa": [68.3, 68.6], "shear_modulus_bounds_GPa": [32.4, 37.0], "universal_anisotropy_index": 0.72, "bulk_over_shear_modulus": 1.97, "young_moduli_along_x_y_z_GPa": [67.6, 67.6, 49.6], "linear_compressibilities_along_x_y_z_per_TPa": [4.4, 4.4, 5.83], "longitudinal_sound_speed_km_per_s": 4.77, "transverse_sound_speed_km_per_s": 2.63, "mean_sound_speed_km_per_s": 2.93, "debye_temperature_K": 302, "minimum_lattice_thermal_conductivity_W_per_m_K": 0.67}, "measured": ["Measured: density 5.117 g/cm³ (chalcopyrite, X-ray).", "Measured: density 5.12 g/cm³ (chalcopyrite, 298 K, X-ray)."], "ground_state": {"method": "r²SCAN", "program": "dft", "energy_above_hull_meV_per_atom": 0, "magnetic_order": "none"}, "notes_on_the_results": {"notes": ["The remaining notes are on the crystal's structure and ground state.", "At its size, the gap in r²SCAN is typically 20 to 40% too narrow, by our tests, and can be under half the real one."]}, "run_times": {"this_property": ["r²SCAN relaxation in a fixed cell for the elastic constants, 2 runs (8 atoms, 5×5×5 k-mesh, 5 steps): 36 to 44 s each on 16 vCPUs.", "r²SCAN relaxation in a fixed cell for the elastic constants, 3 runs (8 atoms, 5×5×5 k-mesh): from 10 s (2 steps) to 47 s (5 steps) on 4 vCPUs (AMD EPYC), summing to 89 s.", "Together these used 27 vCPU-minutes."]}}